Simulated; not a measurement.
{"formula": "RbCr3S3", "space_group": "P6_3/m", "property": "band gap", "method": {"name": "HSE06, without phonons or spin–orbit coupling", "program": "dft", "known_error": "In our tests on 44 magnetic insulators of 3d metals, HSE06 missed the measured gap, mostly an edge of absorption, by 0.7 eV on average, and was usually too wide."}, "notes": ["HSE06 can open a false gap in a magnetic chalcogenide, pnictide or intermetallic compound of V, Cr, Fe, Co or Ni that is really a metal, or make a real gap far too wide: in one of our tests three times the measured one.", "The remaining notes are on the crystal's structure and ground state.", "r²SCAN can choose the wrong magnetic order, or give one to a crystal that really has none."], "structure": {"cell": {"a": 9.009, "c": 4.381}, "sites": [["Rb", "2c", "1/3", "2/3", 0.25], ["Cr", "6h", 0.0319, 0.2048, 0.25], ["S", "6h", 0.3292, 0.2765, 0.25]], "relaxed_in": "r²SCAN", "starting_structure": "a guess, made by putting other elements into another crystal's structure, and relaxing or resizing it with learned potentials"}, "values": {"band_gap_eV": 1.87, "gap_type": "direct", "valence_top_at": "M", "conduction_bottom_at": "M", "least_direct_gap_eV": 1.87}, "ground_state": {"method": "r²SCAN", "program": "dft", "energy_above_hull_meV_per_atom": 0, "band_gap_eV": 1.01, "magnetic_order": "antiferromagnetic"}, "notes_on_the_results": {"notes": ["The valence bands are as high at K, to within 0.01 eV."]}, "run_times": {"this_property": ["HSE06 single point with band energies (14 atoms, 45 k-points, bands at 1 k-point, spin-polarised): 82 s on 16 vCPUs (Intel Xeon)."]}}